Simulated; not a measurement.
{"formula": "Sr2Cu2TeSeF2", "space_group": "P4mm", "property": "dielectric response", "method": {"name": "r²SCAN perturbation theory, at 0 K", "program": "dft", "known_error": "In our tests against measurements, in r²SCAN, electronic permittivities over 5, in transition metals' compounds, were typically 16% too high (12 crystals), and static ones under 20 in those compounds were 13% off (10, mostly measured at room temperature)."}, "notes": ["Our six compounds of Cu had electronic permittivities 15 to 38% too high.", "The indices and the reflectance, at normal incidence, hold well below the gap and above the vibrations, and the polarisability is by Clausius and Mossotti's relation. A single permittivity is a mean over directions, and the single index and the reflectance follow from the mean electronic permittivity. The principal indices are listed lowest first, and the birefringence is their spread.", "Tensors have x along a and y in the plane of a and b, and a Born tensor is that of the atom at its site's listed position, with a row for each direction of the field. An element's sites are numbered in the structure's order.", "The listed frequencies are harmonic, at Γ and transverse, with each degenerate set given once. Stability away from Γ wasn't calculated.", "The values leave out spin–orbit coupling.", "The remaining notes are on the crystal's structure and ground state.", "r²SCAN puts Cu's and Ag's filled d levels too high, so such a compound's gap is typically 0.6 to 1.1 eV too narrow, and can close.", "With spin–orbit coupling a gap in r²SCAN is usually too narrow, so it needn't be nearer the real one than the gap without."], "caution": "Some of these results are doubtful; see the notes after them.", "values": {"static_permittivity": 12.5, "electronic_permittivity": 5.69, "ionic_permittivity": 6.79, "refractive_index": 2.39, "principal_refractive_indices": [2.099, 2.517, 2.517], "birefringence": 0.418, "reflectance_below_the_gap": 0.168, "electronic_polarisability_Å3_per_formula_unit": 22.6, "static_permittivity_tensor": [[12.6, 0, 0], [0, 12.6, 0], [0, 0, 12.2]], "electronic_permittivity_tensor": [[6.34, 0, 0], [0, 6.34, 0], [0, 0, 4.41]], "born_charges_e": [{"site": "Sr1", "mean": 2.89, "tensor": [[2.66, 0, 0], [0, 2.66, 0], [0, 0, 3.35]]}, {"site": "Sr2", "mean": 2.82, "tensor": [[2.6, 0, 0], [0, 2.6, 0], [0, 0, 3.26]]}, {"site": "Cu", "mean": 0.82, "tensor": [[0.93, 0, 0], [0, 1.15, 0], [0, 0, 0.39]]}, {"site": "Te", "mean": -1.82, "tensor": [[-2.1, 0, 0], [0, -2.1, 0], [0, 0, -1.26]]}, {"site": "Se", "mean": -2.09, "tensor": [[-2.46, 0, 0], [0, -2.46, 0], [0, 0, -1.36]]}, {"site": "F", "mean": -1.72, "tensor": [[-1.36, 0, 0], [0, -1.42, 0], [0, 0, -2.38]]}], "infrared_active_frequencies_cm-1": [19, 73, 91, 112, 118, 135, 146, 147, 176, 226, 281, 289], "permittivity_that_each_adds": [0.05, 0.03, 0.94, 0.21, 2.51, 0.52, 0.24, 0.06, 0.02, 1.31, 0.89, 0.01], "other_optical_frequencies_cm-1": [101, 227], "highest_polar_longitudinal_frequency_cm-1": 367}, "structure": {"cell": {"a": 4.143, "c": 9.048}, "sites": [["Sr", "1a", 0, 0, 0], ["Sr", "1b", 0.5, 0.5, 0.3057], ["Cu", "2c", 0.5, 0, 0.6789], ["Te", "1a", 0, 0, 0.4965], ["Se", "1b", 0.5, 0.5, 0.8386], ["F", "2c", 0.5, 0, 0.1547]], "relaxed_in": "r²SCAN", "starting_structure": "a calculated one from the Open Quantum Materials Database"}, "ground_state": {"method": "r²SCAN", "program": "dft", "energy_above_hull_meV_per_atom": 31, "magnetic_order": "none"}, "notes_on_the_results": {"notes": ["The k-mesh may be coarse for the vibrations. It wasn't refined further, since a small error in their forces would change the static permittivity by under 4%.", "Of the 6.79 that the ions add to the mean permittivity, 2.51 comes from the vibration at 118 cm⁻¹ (kinetic energy 37% Se, 22% Cu, 21% Te and 18% Sr), 1.31 from that at 226 cm⁻¹ (83% F and 17% Sr) and 0.94 from that at 91 cm⁻¹ (57% Sr, 18% Cu and 14% Te). The polar vibrations' mean frequency, weighted by what each adds and taken over inverse squares, is 131 cm⁻¹. That leaves out those under 91 cm⁻¹, which together add only 0.08.", "The lowest optical vibration's kinetic energy is 68% Cu, 16% Te and 14% Se, and the highest one's 97% F.", "The lowest frequency is too near zero to tell whether the crystal would distort, since for such a vibration a real one under 20 cm⁻¹ can't be told from an imaginary one.", "In this method a strain lowers the structure's energy, so it is mechanically unstable, and these values are for it undistorted."]}, "run_times": {"this_property": ["r²SCAN DFPT Γ-point phonons, permittivity and Born charges with their ground state (8 atoms, 100 k-points, 324-point k-mesh for the density and further k-points of its own for the field's response): 37 s on 16 vCPUs (AMD EPYC)."]}}